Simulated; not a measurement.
{"formula": "Sr2Ir4InSn3", "space_group": "P-4m2", "property": "Mössbauer parameters", "of": {"nucleus": "193Ir"}, "method": {"name": "r²SCAN", "program": "dft", "known_error": "These runs use's own PAW data, which differ from the ground state's."}, "notes": ["Spin–orbit coupling is left out, which can move the gradients at and beside Ir, In and Sn. In our tests it moved some heavy elements' by next to nothing, and Bi's in Bi₂Se₃ by over half."], "values": {"sites": {"Ir1": {"isomer_shift_mm_per_s": -0.77, "quadrupole_splitting_mm_per_s": 1.23, "Vzz_1e21_V_per_m2": 7.99, "asymmetry": 0, "Vzz_axis": "along c"}, "Ir2": {"isomer_shift_mm_per_s": -0.8, "quadrupole_splitting_mm_per_s": 1.24, "Vzz_1e21_V_per_m2": 8.04, "asymmetry": 0, "Vzz_axis": "along c"}, "Ir3": {"isomer_shift_mm_per_s": 0.42, "quadrupole_splitting_mm_per_s": -1.86, "Vzz_1e21_V_per_m2": -11.5, "asymmetry": 0.58, "Vzz_axis": "along c (towards a neighbouring Sn)"}}, "mean_isomer_shift_mm_per_s": -0.18}, "structure": {"cell": {"a": 4.483, "c": 11.048}, "sites": [["Sr", "2g", 0, 0.5, 0.2444], ["Ir", "1a", 0, 0, 0], ["Ir", "1b", 0.5, 0.5, 0], ["Ir", "2g", 0, 0.5, 0.6347], ["In", "1c", 0.5, 0.5, 0.5], ["Sn", "1d", 0, 0, 0.5], ["Sn", "2g", 0, 0.5, 0.8733]], "relaxed_in": "r²SCAN", "starting_structure": "a calculated one from the Alexandria database"}, "ground_state": {"method": "r²SCAN", "program": "dft", "energy_above_hull_meV_per_atom": 0, "magnetic_order": "none"}, "notes_on_the_results": {"notes": ["The parameters are for atoms at rest. Velocities are for the γ ray of 73 keV. The splitting has the sign of eQVzz, for the ground level's tabulated quadrupole moment Q of +751 mb (Stone, IAEA, INDC(NDS)-0833, 2021). A site's number counts its element's sites in the structure's order.", "By Löwdin's projections in the DFT code, Ir1's d orbitals hold 8.20 electrons, and dxy + dx²−y² − (dxz + dyz)/2 − dz² is −0.22, with z along the axis of Vzz; Ir2's d orbitals hold 8.21 electrons, and dxy + dx²−y² − (dxz + dyz)/2 − dz² is −0.22, with z along the axis of Vzz; Ir3's d orbitals hold 8.30 electrons, and dxy + dx²−y² − (dxz + dyz)/2 − dz² is +0.08, with z along the axis of Vzz. These counts move charge from anions to cations, so they compare only between sites with like neighbours, and to about 0.03 electron. A positive imbalance makes Vzz more positive, but uneven p orbitals, which aren't counted, often outweigh it.", "The isomer shift is against Ir metal, from the density at the nucleus by a straight line that is fitted to the measured shifts of 7 sites. So few sites make the known error itself unsure, and five of them are complex ions, which we calculated in salts of our own choice."]}, "run_times": {"this_property": ["r²SCAN single point with electric field gradients (10 atoms, 1,690 k-points): 2.0 min on 4 vCPUs (Intel Xeon).", "r²SCAN single point with electric field gradients on a coarser k-mesh as a check (10 atoms, 784 k-points): 76 s on 4 vCPUs (Intel Xeon).", "r²SCAN single point (10 atoms, 384 k-points): 30 s on 4 vCPUs (AMD EPYC).", "Together these used 15 vCPU-minutes."]}}